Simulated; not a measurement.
{"step": "MoO(OH)I2* → MoOI2* + OH*", "face": "Mo(110)", "about": "Part of a network of reactions for the thermal atomic layer deposition of Mo on itself. The slab was cut from the crystal at rev-vdW-DF2's lattice (a = 3.149 Å), and is 6.7 Å thick, with its lowest 50% of atoms held. In rev-vdW-DF2's tests of this slab with Cl, CO and an adatom, a finer k-mesh than the energies' moved an energy of adsorption by up to 0.03 eV (1.5%), a wider cell (where the site was the same) by 0.02 eV (0.8%), and more held layers by 0.02 eV (0.9%), where the percentages are of those energies' mean size. ", "method": "Plane-wave PAW DFT in our DFT code. rev-vdW-DF2 made the structures and vibrations, from starts that learned potentials proposed, and r²SCAN+rVV10, optB88-vdW and RPBE are single points on those structures. optB88-vdW is close kin to rev-vdW-DF2, so their agreement shows little, and RPBE has no dispersion, so it binds large fragments too weakly. A star marks what is adsorbed. Each fragment is alone in its cell on a clean face, where a film that grows is crowded and rough. Energies are electronic, with no zero-point energy unless they say so. The slab is Mo64, with its lowest 32 atoms held, in a cell of 1.12 nm² by 22.5 Å, with a dipole correction. Its k-mesh is 2×2 shifted for structures and 3×3 for energies, which are extrapolated from a Gaussian smearing of 0.2 eV. Each energy had a search for lower electronic states. rev-vdW-DF2's also tested for a magnet, and the other methods have spin only where it found one. Wavenumbers are with the slab held still, so by the reduced mass the stretch of a bond to one of its atoms is too low, by up to about half where that atom is much the lighter. Reactants and products are each at their lowest found, and apart, from runs that aren't among those timed here. Atoms count as bonded within 1.22 times the sum of their covalent radii plus 0.1 Å, and hollows of different stacking aren't told apart.", "search": "The learned potential PET-MAD began 18 scans and 40 guesses with the bonds half made, and refined the lowest, which it also tried at 24 other places. Another learned potential climbed from 32 copies of the lowest tops. DFT tried 2 of the lowest paths, and a lower one may exist. Moves between sites and conformers are taken to be faster than the step. One calculator jumped between all these structures, which is the likely cause of any warning on its trajectory's energy.", "known_errors": ["Against 15 barriers of small molecules on Ru, Rh, Ir and NiAl, derived from measurements (three are those of functionals that match molecular beams, one of them RPBE), the mean absolute error was 0.41 eV (46% of the mean size) in rev-vdW-DF2, 0.50 (55%) in r²SCAN+rVV10, 0.35 (39%) in optB88-vdW and 0.16 (18%) in RPBE. On average rev-vdW-DF2 put the 7 from the gas 0.56 eV (77%) too low, the 5 splittings on the surface 0.29 eV (31%) too low and the 3 recombinations 0.28 eV (22%) too high. In rev-vdW-DF2, 29 differences between them of over 0.2 eV (0.87 on average) were 58% off, and 86% had the right sign. So rev-vdW-DF2 missed our pass mark (0.2 eV and 25%, with differences under 50% off and 85% right in sign). RPBE met it. Trends between faces are barely tested. No measured case had a halogen, a precursor or a large ligand, or was on Mo or a silicide.", "In all 26 whole reactions that were checked against tabulated enthalpies (of metal halides, carbonyls and RuO₄), all four methods put the way from the gaseous precursor to the film too far uphill, by a mean 1.6 to 1.9 eV a molecule (47% to 57% of the mean size). Their spread doesn't show this error, and how it's shared among the steps is unknown.", "A random 162 steps were searched again on PET-MAD alone, about three times as hard and from another seed. In rev-vdW-DF2 its top was over 0.1 eV lower (about 14% of a typical barrier) in 24, and that much higher in 11. Only 10 of the lower ones were converged saddles that lead to the products, and those were at most 0.5 eV lower.", "As a test of the program alone, VASP made r²SCAN+rVV10 single points on the same structures for 1099 steps of smaller fragments without spin. Its barriers differed from our DFT code's by a mean 0.004 eV (0.6% of their mean size), and by at most 0.03."], "outcome": "The top is a saddle that was converged on DFT's forces, with a negative curvature along its mode. DFT relaxations from its two sides gave the structures before and after it. Those could stop at 0.05 eV/Å, so either may be a shelf and no true minimum.", "top_above_the_reactants_eV": {"rev-vdW-DF2": 0.44, "r²SCAN+rVV10": 0.47, "optB88-vdW": 0.47, "RPBE": 0.37, "range": "0.10 eV, 23% of their mean size (0.03 eV without RPBE)"}, "reaction_energy_eV": {"rev-vdW-DF2": -0.22, "r²SCAN+rVV10": -0.26, "optB88-vdW": -0.23, "RPBE": -0.28, "range": "0.06 eV, 24% of their mean size (0.04 eV without RPBE)", "signs": "agree"}, "rates": {"about": "By transition-state theory, at kT/h over the highest in free energy of the top and the two sides, with no tunnelling, diffusion or count of equivalent paths. Where two fragments meet, a constant is per site, and is to be multiplied by both coverages. The adsorbate's atoms vibrate harmonically on a rigid slab, with imaginary modes and those under 50 cm⁻¹ raised to that, which understates the entropy of what is loosely bound.", "°C": [200, 300, 400], "forward": {"rev-vdW-DF2_zero_point_change_to_the_top_eV": -0.01, "rev-vdW-DF2_prefactor_over_the_top_at_300_°C_per_s": "4.9e+12", "log10_rate_constant_per_s": {"rev-vdW-DF2": [8.1, 8.9, 9.5], "r²SCAN+rVV10": [7.8, 8.7, 9.3], "optB88-vdW": [7.8, 8.7, 9.3], "RPBE": [8.9, 9.6, 10.0], "range": [1.1, 0.9, 0.7], "range_without_RPBE": [0.3, 0.2, 0.2]}}, "backward": {"rev-vdW-DF2_zero_point_change_to_the_top_eV": 0.0, "rev-vdW-DF2_prefactor_over_the_top_at_300_°C_per_s": "5.5e+12", "log10_rate_constant_per_s": {"rev-vdW-DF2": [5.7, 6.9, 7.8], "r²SCAN+rVV10": [5.0, 6.3, 7.3], "optB88-vdW": [5.3, 6.6, 7.5], "RPBE": [5.8, 7.0, 7.9], "range": [0.8, 0.7, 0.6], "range_without_RPBE": [0.7, 0.6, 0.5]}}}, "in_rev-vdW-DF2": {"apart": {"MoO(OH)I2*": "Mo to 3 Mo; I to 3 Mo (×2); O to 2 Mo; O to 3 Mo", "MoOI2*": "Mo to 4 Mo; I to 3 Mo (×2); O to 3 Mo", "OH*": "O to 3 Mo"}, "along_the_path": {"before": {"eV_against_the_top_on_the_structures_mesh": -0.01, "parting_Mo1–O4_Å": 2.31, "bonded": "Mo to 4 Mo; I to 3 Mo (×2); O to 2 Mo (×2)"}, "top": {"eV_against_the_top_on_the_structures_mesh": 0.0, "parting_Mo1–O4_Å": 2.51, "bonded": "Mo to 4 Mo; I to 3 Mo (×2); O to 2 Mo (×2)"}, "after": {"eV_against_the_top_on_the_structures_mesh": -0.52, "parting_Mo1–O4_Å": 3.96, "bonded": "Mo to 4 Mo; I to 3 Mo (×2); O to 3 Mo; O to 2 Mo"}}, "at_the_top": {"bonds_to_the_slab_Å": {"Mo1–Mo(s)": [2.42, 2.63, 2.67, 3.12], "I2–Mo(s)": [2.83, 2.87, 2.92], "I3–Mo(s)": [2.86, 2.94, 3.0], "O4–Mo(s)": [2.17, 2.26], "O6–Mo(s)": [2.05, 2.14]}, "own_bonds_Å": {"Mo1–I3": 2.97, "Mo1–O4": 2.51, "O4–H5": 0.98, "Mo1–O6": 1.98}, "bader_charge_e": -1.83, "bader_charges_e": {"Mo1": 0.66, "I2": -0.4, "I3": -0.41, "O4": -1.15, "H5": 0.54, "O6": -1.07}, "work_function_eV": {"clean": 4.84, "with_it": 4.09}, "d_band_centre_of_the_bonded_atoms_when_clean_eV": -0.21, "largest_move_of_a_slab_atom_Å": 0.17, "wavenumbers_cm-1": "64i 43 55 67 70 87 112 121 148 196 242 321 388 422 501 654 750 3538", "structure_Å": "Mo1 0.00 0.00 1.90; I2 -2.73 2.08 2.36; I3 -2.03 -2.10 2.42; O4 0.67 2.42 1.84; H5 1.45 2.61 2.40; O6 1.96 0.05 1.67; Mo(s) -1.44 1.21 0.00; Mo(s) -0.56 -1.38 -0.02; Mo(s) 1.36 1.35 0.08; Mo(s) 2.24 -1.31 0.16; Mo(s) -2.37 3.81 0.04; Mo(s) -4.19 1.26 0.03; Mo(s) -2.31 -3.89 0.04; Mo(s) -3.36 -1.32 0.01; Mo(s) 0.34 3.81 0.09"}}, "notes": ["Past the top further bonds part, to give MoOI* + OH* + I*, so the path doesn't end at the equation's products, and any backward rate follows only from detailed balance."], "run_times": ["a search for a fragment's poses with the learned potential PET-MAD (70 atoms): 452 s on 16 vCPUs (AMD EPYC).", "a search for a step's saddles with the learned potential PET-MAD (70 atoms): 890 s on 16 vCPUs (AMD EPYC).", "rev-vdW-DF2 search for a saddle and its ends in our DFT code, with the learned potential PET-MAD choosing the steps, 2 runs (70 atoms): 528 to 1,521 s each on 16 vCPUs (AMD EPYC).", "rev-vdW-DF2 relaxation of a slab in our DFT code (64 atoms): 29 s on 16 vCPUs (AMD EPYC).", "rev-vdW-DF2 single point on a slab in our DFT code, with a search for lower electronic states, 3 runs (64 to 70 atoms): 19 to 313 s each on 16 vCPUs (AMD EPYC).", "r²SCAN+rVV10 single point on a slab in our DFT code, with a search for lower electronic states, 2 runs (64 to 70 atoms): 123 to 176 s each on 16 vCPUs (AMD EPYC).", "optB88-vdW single point on a slab in our DFT code, with a search for lower electronic states, 2 runs (64 to 70 atoms): 37 to 55 s each on 16 vCPUs (AMD EPYC).", "RPBE single point on a slab in our DFT code, with a search for lower electronic states, 2 runs (64 to 70 atoms): 32 to 46 s each on 16 vCPUs (AMD EPYC).", "searches for saddles and their ends with a learned potential, and not DFT (70 atoms): 15 s on one shared H100.", "rev-vdW-DF2 force constants of an adsorbate by finite differences in our DFT code (70 atoms): 499 s on 16 vCPUs (AMD EPYC)."]}